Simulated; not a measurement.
{"step": "Ti(N(CH3)2)3(Cp)* → Ti(N(CH3)2)3* + (Cp)*", "covered_by": "(Cp)*, 5 in the cell, or 2.8 a nm²", "abbreviations": {"Cp": "cyclopentadienyl, C5H5"}, "face": "C54-TiSi₂(111)", "about": "Part of a network of reactions for the thermal atomic layer deposition of TiSi2 on itself. The slab was cut from the crystal at rev-vdW-DF2's lattice (a = 4.805, b = 8.267, c = 8.541 Å), and is 6.9 Å thick, with its lowest 42% of atoms held and Si outermost. In rev-vdW-DF2 it had the lowest surface energy of 26 endings of 9 low-index faces that aren't polar, each in its smallest cell, at chemical potentials midway between those of the film's equilibria with its two neighbouring solids. In rev-vdW-DF2's tests of this slab with Cl, CO and an adatom, a finer k-mesh than the energies' moved an energy of adsorption by up to 0.01 eV (1.1%), a wider cell (where the site was the same) by 0.006 eV (0.5%), and more held layers by 0.04 eV (3.5%), where the percentages are of those energies' mean size. The film is taken to be this form of the crystal, though it may grow in another, or be amorphous.", "method": "Plane-wave PAW DFT in our DFT code. rev-vdW-DF2 made the structures and vibrations, from starts that learned potentials proposed, and r²SCAN+rVV10, optB88-vdW and RPBE are single points on those structures. optB88-vdW is close kin to rev-vdW-DF2, so their agreement shows little. RPBE has no dispersion, so it binds large fragments too weakly, to the slab and to each other. A star marks what is adsorbed. Energies are electronic, with no zero-point energy unless they say so. PET-MAD ran with D3 dispersion. The slab is Ti32Si64, with its lowest 40 atoms held, in a cell of 1.82 nm² by 27.5 Å, with a dipole correction. Its k-mesh is 2×2 shifted for structures and 2×2 shifted for energies, which are extrapolated from a Gaussian smearing of 0.2 eV. Each energy had a search for lower electronic states. rev-vdW-DF2's also tested for a magnet, and the other methods have spin only where it found one. In a bond or a structure the slab's atoms are marked (s) and the layer's (l), and z is from the slab's highest atom under the layer alone. Atoms count as bonded within 1.22 times the sum of their covalent radii plus 0.1 Å, and hollows of different stacking aren't told apart. Wavenumbers are with the slab held still, so by the reduced mass the stretch of a bond to one of its atoms is too low, by up to about half where that atom is much the lighter. The layer is held still too, so the stretch of a heavy atom's bond to one of its light atoms can be several times too low. The layer's copies are spectators, and whatever the equation names is added to them. Every structure has that same count, which stay whole on the slab but are arranged anew, and its energy is taken against the layer alone, as its own search arranged it, which needn't be the lowest way. What is added can squeeze the spectators into the rest of a small cell, which can cost more than on a wide face at this coverage. Only a metal atom that is added, bare or in a complex, may bond to spectators, and not if one of its ligands is their like. Any other bond to one counts as another species, and so as another step. Whether such a layer would form, or last at a process's temperature, isn't tested here. Each reactant and product is at its lowest found, in a cell of its own with the whole layer. But Ti(N(CH3)2)3(Cp)* was sought by landing the free molecule, so a lower form may lie behind a barrier. A path may pass through such a form, and the values still count from the given one.", "the_layer_alone_in_rev-vdW-DF2": {"copies_by_their_bonds": {"C to 1 Si": 5}}, "search": "The learned potential PET-MAD began 32 scans, tried tops in 160 further arrangements of the spectators, and refined the lowest. DFT tried 4 of its lowest paths, and a lower one may exist. Moves between sites, of the spectators too, are taken to be faster than the step.", "known_errors": ["Against 15 barriers of small molecules on Ru, Rh, Ir and NiAl, derived from measurements (three are those of functionals that match molecular beams, one of them RPBE), the mean absolute error was 0.41 eV (46% of the mean size) in rev-vdW-DF2, 0.50 (55%) in r²SCAN+rVV10, 0.35 (39%) in optB88-vdW and 0.16 (18%) in RPBE. On average rev-vdW-DF2 put the 7 from the gas 0.56 eV (77%) too low, the 5 splittings on the surface 0.29 eV (31%) too low and the 3 recombinations 0.28 eV (22%) too high. In rev-vdW-DF2, 29 differences between them of over 0.2 eV (0.87 on average) were 58% off, and 86% had the right sign. So rev-vdW-DF2 missed our pass mark (0.2 eV and 25%, with differences under 50% off and 85% right in sign). RPBE met it. Trends between faces are barely tested. No measured case had a halogen, a precursor or a large ligand, or was on Mo or a silicide.", "In all 26 whole reactions that were checked against tabulated enthalpies (of metal halides, carbonyls and RuO₄), all four methods put the way from the gaseous precursor to the film too far uphill, by a mean 1.6 to 1.9 eV a molecule (47% to 57% of the mean size). Their spread doesn't show this error, and how it's shared among the steps is unknown.", "That check is of clean faces. Among spectators only two values were checked, water's binding among O on Ru and CO's barrier to burning among O on Rh (with 0.44 of a layer, against the measured 0.5), and the mean absolute error was 0.18 eV (20% of the mean size) in rev-vdW-DF2, 0.33 (37%) in r²SCAN+rVV10, 0.18 (21%) in optB88-vdW and 0.27 (30%) in RPBE. These are too few for a pass.", "A lower arrangement may exist. A fragment that is no step's reactant has seldom had such a start.", "Of 161 random states and tops on covered faces, a search twice as long from another seed found one lower by over 0.1 eV for 29 (18%), by 1.12 eV at most, and only a higher one for 25. It found one for 1 of the 2 that had none.", "In 14 random cases with no spin in the narrower cells, VASP's r²SCAN+rVV10 gave the saddles' heights over their two ends within 0.008 eV of this program's on average (1.0% of their mean size), and 0.04 eV at worst."], "outcome": "The top is a saddle that was converged on DFT's forces, with a negative curvature along its mode. DFT relaxations from its two sides gave the structures before and after it. Those could stop at 0.05 eV/Å, so either may be a shelf and no true minimum.", "top_above_the_reactants_eV": {"covered": {"rev-vdW-DF2": 2.76, "r²SCAN+rVV10": 2.82, "optB88-vdW": 2.57, "RPBE": 4.07, "range": "1.50 eV, 49% of their mean size (0.25 eV without RPBE)"}, "clean": {"rev-vdW-DF2": 1.17, "r²SCAN+rVV10": 1.27, "optB88-vdW": 1.17, "RPBE": 1.32}}, "top_above_the_free_molecule_eV": {"covered": {"rev-vdW-DF2": 2.07, "r²SCAN+rVV10": 2.06, "optB88-vdW": 1.62, "RPBE": 4.58, "range": "2.96 eV, 115% of their mean size (0.45 eV without RPBE)", "signs": "agree"}, "clean": {"rev-vdW-DF2": -0.07, "r²SCAN+rVV10": -0.09, "optB88-vdW": -0.21, "RPBE": 1.8}}, "rise_of_the_top_from_the_clean_face_eV": {"rev-vdW-DF2": 2.14, "r²SCAN+rVV10": 2.15, "optB88-vdW": 1.83, "RPBE": 2.78, "range": "0.95 eV, 43% of their mean size (0.32 eV without RPBE)", "signs": "agree"}, "rates": {"about": "By transition-state theory, at kT/h over the highest in free energy of the top and the two sides, with no tunnelling, diffusion or count of equivalent paths. Where two fragments meet, a constant is per site, and is to be multiplied by both coverages. The adsorbate's atoms vibrate harmonically on a rigid slab, with imaginary modes and those under 50 cm⁻¹ raised to that, which understates the entropy of what is loosely bound. They leave out the layer's own vibrations and the entropy of its arrangements. The products apart have no energy here, so no rise to them is counted.", "°C": [200, 300, 400], "forward": {"rev-vdW-DF2_zero_point_change_to_the_top_eV": -0.03, "rev-vdW-DF2_prefactor_over_the_top_at_300_°C_per_s": "1.3e+11", "log10_rate_constant_per_s": {"rev-vdW-DF2": [-18.1, -13.0, -9.4], "r²SCAN+rVV10": [-18.7, -13.5, -9.8], "optB88-vdW": [-16.0, -11.3, -8.0], "RPBE": [-32.0, -24.5, -19.2], "range": [16.0, 13.2, 11.2], "range_without_RPBE": [2.7, 2.2, 1.8]}}, "from_the_gas": {"about": "Of an ideal gas that is trapped at every collision, and then either leaves or takes this step, on 15 sites a nm². It assumes a free way to where the path begins, which may be a ready hole in the layer, so the real chance may be orders of magnitude lower.", "collisions_per_site_and_s_at_10_Pa": [5200.0, 4700.0, 4300.0], "log10_chance_per_collision_if_the_way_in_is_free": {"rev-vdW-DF2": [-29.5, -25.5, -22.6], "r²SCAN+rVV10": [-29.3, -25.3, -22.5], "optB88-vdW": [-24.6, -21.5, -19.2], "RPBE": [-56.2, -47.5, -41.4], "range": [31.6, 26.0, 22.2], "range_without_RPBE": [4.9, 4.0, 3.4]}}}, "in_rev-vdW-DF2": {"apart": {"Ti(N(CH3)2)3(Cp)*": "it lies clear of the slab"}, "along_the_path": {"before": {"eV_against_the_top_on_the_structures_mesh": -2.33, "parting_Ti1–C31_Å": 2.43, "bonded": "it lies clear of the slab"}, "top": {"eV_against_the_top_on_the_structures_mesh": 0.0, "parting_Ti1–C31_Å": 3.09, "bonded": "C to 1 Si"}, "after": {"eV_against_the_top_on_the_structures_mesh": -0.34, "parting_Ti1–C31_Å": 3.98, "bonded": "Ti to 1 Si; C to 1 Si"}}, "at_the_top": {"bonds_to_the_slab_Å": {"C29–Si(s)": [2.15]}, "own_bonds_Å": {"Ti1–N6": 1.92, "C2–N6": 1.45, "N6–C7": 1.46, "Ti1–N15": 1.88, "C11–N15": 1.45, "N15–C16": 1.45, "Ti1–N24": 1.9, "C20–N24": 1.45, "N24–C25": 1.44, "C29–C31": 1.47, "C31–C33": 1.38, "C33–C35": 1.43, "C29–C37": 1.46, "C35–C37": 1.38}, "bader_charge_e": 0.03, "bader_charges_e": {"Ti1": 1.84, "C2": 0.33, "N6": -1.11, "C7": 0.32, "C11": 0.33, "N15": -1.11, "C16": 0.31, "C20": 0.33, "N24": -1.1, "C25": 0.36, "C29": -0.39, "C31": -0.16, "C33": -0.05, "C35": -0.05, "C37": -0.06}, "work_function_eV": {"the_layer_alone": 4.34, "with_it": 3.85}, "wavenumbers_cm-1": "54i 46 59 61 66 78 97 104 106 120 132 139 142 160 169 172 174 184 191 197 200 204 219 222 240 256 284 291 331 337 343 365 380 553 555 574 584 615 689 732 785 812 833 877 910 923 935 941 974 1015 1029 1039 1040 1041 1048 1051 1066 1074 1097 1099 1103 1112 1125 1129 1148 1218 1221 1229 1236 1279 1372 1378 1388 1390 1392 1396 1399 1407 1411 1415 1418 1422 1423 1429 1431 1434 1438 1444 1448 1457 1495 2849 2854 2863 2866 2868 2878 2895 2897 2900 2910 2916 2920 2948 2957 2970 3009 3017 3039 3049 3055 3107 3122 3160", "to_the_nearest_spectators_Å": ["H30–H(l) 1.74", "H4–H(l) 2.07", "C31–H(l) 2.34"], "structure_Å": "Ti1 0.00 0.00 2.90; C2 2.79 -1.17 2.66; H3 2.88 -0.38 1.89; H4 3.14 -2.11 2.19; H5 3.47 -0.93 3.50; N6 1.42 -1.27 3.13; C7 1.36 -2.04 4.38; H8 1.95 -1.55 5.18; H9 0.33 -2.16 4.73; H10 1.79 -3.06 4.23; C11 -1.58 -2.55 2.76; H12 -2.35 -2.82 2.01; H13 -0.62 -2.94 2.42; H14 -1.86 -3.03 3.71; N15 -1.53 -1.10 2.91; C16 -2.81 -0.56 3.32; H17 -3.16 -1.04 4.26; H18 -3.58 -0.77 2.54; H19 -2.77 0.53 3.48; C20 1.38 1.39 4.92; H21 1.27 2.46 5.15; H22 1.88 0.90 5.77; H23 2.06 1.33 4.04; N24 0.09 0.77 4.63; C25 -0.79 0.79 5.77; H26 -0.33 0.28 6.64; H27 -1.74 0.29 5.55; H28 -1.02 1.83 6.08; C29 -2.92 2.46 1.80; H30 -3.16 1.51 1.30; C31 -1.50 2.60 2.18; H32 -0.67 2.44 1.50; C33 -1.44 3.16 3.44; H34 -0.52 3.45 3.96; C35 -2.77 3.34 3.94; H36 -3.03 3.77 4.90; C37 -3.66 2.89 2.99; H38 -4.74 2.86 3.11; Si(s) -3.53 3.45 -0.01; H(l) -4.80 1.06 1.67; H(l) 4.81 -2.93 3.07; H(l) -0.27 4.57 1.94"}}, "notes": ["Ti(N(CH3)2)3(Cp)* is bound differently on the clean face (N to 1 Si), so the two faces' values are of unlike states.", "The two faces' tops are bound in unlike ways, so their difference includes a change of path.", "In RPBE the reactant lies above the free molecule at this structure, so barriers and rates from that state mean little there."], "run_times": ["a search for a fragment's layers with the learned potential PET-MAD (216 atoms): 9,488 s on 16 vCPUs (AMD EPYC).", "anneals by molecular dynamics, and relaxations with a learned potential, and not DFT (146 atoms): 116 s on one shared H100.", "relaxations with a learned potential, and not DFT (146 atoms): 2 s on one shared H100.", "rev-vdW-DF2 relaxation of a slab in our DFT code, 4 runs (146 atoms): 328 to 700 s each on 16 vCPUs (AMD EPYC).", "rev-vdW-DF2 single point on a slab in our DFT code, with a search for lower electronic states, 4 runs (146 to 184 atoms): 39 to 743 s each on 16 vCPUs (AMD EPYC, Intel Xeon).", "a search for a fragment's poses with the learned potential PET-MAD (134 atoms): 1,696 s on 16 vCPUs (AMD EPYC).", "a search for a step's saddles with the learned potential PET-MAD, 2 runs (134 to 184 atoms): 4,069 to 7,439 s each on 16 vCPUs (AMD EPYC).", "a search for a fragment's poses among spectators with the learned potential PET-MAD (184 atoms): 1,998 s on 16 vCPUs (Intel Xeon).", "rev-vdW-DF2 search for a saddle and its ends in our DFT code, with the learned potential PET-MAD choosing the steps (184 atoms): 12,612 s on 16 vCPUs (Intel Xeon).", "r²SCAN+rVV10 single point on a slab in our DFT code, with a search for lower electronic states, 2 runs (146 to 184 atoms): 128 to 162 s each on 16 vCPUs (AMD EPYC).", "optB88-vdW single point on a slab in our DFT code, with a search for lower electronic states, 2 runs (146 to 184 atoms): 51 to 141 s each on 16 vCPUs (AMD EPYC, Intel Xeon).", "RPBE single point on a slab in our DFT code, with a search for lower electronic states, 2 runs (146 to 184 atoms): 31 to 39 s each on 16 vCPUs (AMD EPYC).", "rev-vdW-DF2 force constants of an adsorbate by finite differences in our DFT code, 7 runs (184 atoms): 831 to 2,823 s each on 16 vCPUs (AMD EPYC, Intel Xeon)."]}